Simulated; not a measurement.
{"formula": "YMg2Pt9", "space_group": "P4/mmm", "property": "electric field gradients and quadrupole couplings", "method": {"name": "r²SCAN", "program": "dft", "known_error": "These runs use's own PAW data, which differ from the ground state's."}, "notes": ["The gradients are for atoms at rest. Vzz is the tensor's principal value of largest size. A coupling is the size of eQVzz/h, for the isotope's tabulated quadrupole moment Q (Stone, IAEA, INDC(NDS)-0833, 2021). A site's number counts its element's sites in the structure's order.", "Spin–orbit coupling is left out, which can move the gradients at and beside Pt. In our tests it moved some heavy elements' by next to nothing, and Bi's in Bi₂Se₃ by over half."], "caution": "Some of these results are doubtful; see the notes after them.", "values": {"sites": {"Y": {"Vzz_1e21_V_per_m2": -0.28, "asymmetry": 0.0}, "Mg": {"Vzz_1e21_V_per_m2": -0.11, "asymmetry": 0.0, "isotope": "25Mg", "quadrupole_coupling_size_MHz": 0.529, "highest_NQR_line_MHz": 0.159}, "Pt1": {"Vzz_1e21_V_per_m2": -18.9, "asymmetry": 0.0, "Vzz_axis": "along c"}, "Pt2": {"Vzz_1e21_V_per_m2": -4.99, "asymmetry": 0.93, "Vzz_axis": "at right angles to c"}, "Pt3": {"Vzz_1e21_V_per_m2": -3.06, "asymmetry": 0.0, "Vzz_axis": "along c"}, "Pt4": {"Vzz_1e21_V_per_m2": -7.92, "asymmetry": 0.29, "Vzz_axis": "at right angles to c"}}}, "structure": {"cell": {"a": 3.994, "c": 11.923}, "sites": [["Y", "1a", 0, 0, 0], ["Mg", "2g", 0, 0, 0.3397], ["Pt", "1c", 0.5, 0.5, 0], ["Pt", "2e", 0, 0.5, 0.5], ["Pt", "2h", 0.5, 0.5, 0.3381], ["Pt", "4i", 0, 0.5, 0.1777]], "relaxed_in": "r²SCAN", "starting_structure": "a calculated one from the Alexandria database"}, "ground_state": {"method": "r²SCAN", "program": "dft", "energy_above_hull_meV_per_atom": 10, "magnetic_order": "none"}, "notes_on_the_results": {"notes": ["At Pt2, a coarser mesh of k-points changes the gradient by 8%.", "At Pt3, a coarser mesh of k-points changes the gradient by 11%.", "By Löwdin's projections in the DFT code, Pt1's d orbitals hold 9.03 electrons, and dxy + dx²−y² − (dxz + dyz)/2 − dz² is +0.05, with z along the axis of Vzz; Pt2's d orbitals hold 9.09 electrons, and dxy + dx²−y² − (dxz + dyz)/2 − dz² is +0.16, with z along the axis of Vzz; Pt4's d orbitals hold 9.06 electrons, and dxy + dx²−y² − (dxz + dyz)/2 − dz² is +0.11, with z along the axis of Vzz. These counts move charge from anions to cations, so they compare only between sites with like neighbours, and to about 0.03 electron. A positive imbalance makes Vzz more positive, but uneven p orbitals, which aren't counted, often outweigh it.", "The gradient at Pt1, Pt2, Pt3 and Pt4 is what is left of large parts that cancel.", "At Y and Mg, a coarser mesh of k-points may change the gradient by up to a quarter, or by 0.04 × 10²¹ V/m² where it is small.", "We haven't compared a gradient at Pt1, Pt2, Pt3 and Pt4 with measurement, so the known error doesn't cover it.", "Where the asymmetry is near 1, Vzz's sign and axis say little."]}, "run_times": {"this_property": ["r²SCAN single point with electric field gradients (12 atoms, 968 k-points): 98 s on 4 vCPUs (Intel Xeon).", "r²SCAN single point with electric field gradients on a coarser k-mesh as a check (12 atoms, 486 k-points): 16 s on 4 vCPUs (Intel Xeon).", "r²SCAN single point (12 atoms, 486 k-points): 34 s on 4 vCPUs (AMD EPYC).", "Together these used 9.9 vCPU-minutes."]}}